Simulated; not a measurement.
{"formula": "Cl", "space_group": "Cmce", "property": "electric field gradients and quadrupole couplings", "method": {"name": "r²SCAN+rVV10", "program": "dft", "known_error": "In our tests on 74 crystals, 83 quadrupole couplings of various elements lay typically 10% from the measured ones, and within 25% four times in five, though small ones can be far off."}, "notes": ["The gradients are for atoms at rest. Vzz is the tensor's principal value of largest size. A coupling is the size of eQVzz/h, for the isotope's tabulated quadrupole moment Q (Stone, IAEA, INDC(NDS)-0833, 2021).", "The remaining notes are on the crystal's structure and ground state.", "In a crystal of molecules, the gap in r²SCAN+rVV10 was typically 35 to 45% narrower than by G₀W₀ in our tests."], "structure": {"cell": {"a": 6.247, "b": 4.019, "c": 8.143}, "sites": [["Cl", "8f", 0, 0.1245, 0.1075]], "relaxed_in": "r²SCAN+rVV10", "starting_structure": "a measured one from the Crystallography Open Database"}, "values": {"sites": {"Cl": {"Vzz_1e21_V_per_m2": 53.5, "asymmetry": 0.09, "Vzz_axis": "towards a neighbouring Cl", "isotope": "35Cl", "quadrupole_coupling_size_MHz": 106, "highest_NQR_line_MHz": 52.9}}}, "ground_state": {"method": "r²SCAN+rVV10", "program": "dft", "energy_above_hull_meV_per_atom": 0, "magnetic_order": "none"}, "notes_on_the_results": {"notes": ["Among the atoms of Cl, Vzz lies along 2 different directions.", "By Löwdin's projections, Cl's p orbital along the axis of Vzz holds 1.08 electrons, and the two across it 1.97 each on average. These counts move charge from anions to cations, so they compare only between sites with like neighbours, and to about 0.03 electron. In our tests such counts followed large changes of a gradient, but not always those of about 10%.", "The remaining notes are on the crystal's structure and ground state.", "Its volume ends 10% smaller and its cell's b ends 10% shorter than in the measured structure from which it began. The calculation leaves out thermal and zero-point expansion.", "An estimate puts this formula's other structure higher. It rests on a stored DFT result in the DFT code's r²SCAN+rVV10."]}, "run_times": {"this_property": ["r²SCAN+rVV10 single point with electric field gradients (4 atoms, 400 k-points): 4 s on 4 vCPUs (AMD EPYC).", "r²SCAN+rVV10 single point (4 atoms, 400 k-points): 7 s on 4 vCPUs (Intel Xeon).", "Together these used 44 vCPU-seconds."]}}